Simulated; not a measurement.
{"formula": "Sb2S3", "space_group": "C2/m", "property": "point defect", "of": {"defect": "Mg on Sb's site", "site": ["Sb", "4i", 0.1284, 0, 0.4894]}, "method": {"name": "r²SCAN+rVV10 supercell at one k-point, searched from several starting structures in PBEsol, corrected for its size, and set against HSE06's band edges", "program": "VASP 6.6.1, with our DFT code for the band edges and the permittivity, and pydefect 0.10.1 for the correction", "known_error": "Twenty-four acceptors' levels were 0.26 eV from measured ones on average, and mostly too deep; formation energies were 0.5 eV off for Schottky and Frenkel pairs, nearly all in halides, and a like calculation of neutral oxygen vacancies was 0.8 eV off."}, "notes": ["The remaining notes are on the crystal's structure and ground state.", "The gap in r²SCAN+rVV10 is typically 20 to 30% too narrow, by our tests."], "caution": "Some of these results are doubtful; see the notes after them.", "structure": {"cell": {"a": 13.762, "b": 3.805, "c": 11.176, "beta": 80.95}, "sites": [["Sb", "4i", 0.1284, 0, 0.4894], ["Sb", "4i", 0.2847, 0, 0.8319], ["S", "4i", 0.1342, 0, 1.0729], ["S", "4i", 0.2925, 0, 0.3682], ["S", "4i", 0.4263, 0, 0.6556]], "relaxed_in": "r²SCAN+rVV10", "starting_structure": "a guess, made by putting other elements into a known structure and scaling its cell"}, "values": {"host_band_gap_eV": 1.61, "stable_charges": [1, -1], "transition_levels": [{"charges": "+1/-1", "above_valence_band_eV": 0.11, "below_conduction_band_eV": 1.5}], "formation_energy_with_fermi_level_at_valence_band_top_eV": {"+1": 1.25, "-1": 1.48}, "formation_energy_with_fermi_level_in_mid_gap_eV": 0.68, "growth_for_these_energies": {"favours_the_defect": "most", "chemical_potentials_from_elements_at_0_K_eV": {"Mg": -3.38, "Sb": -0.36}, "in_equilibrium_with": ["solid SbS₂ (structure by analogy)", "solid MgSb₂S₄ (structure by analogy)"]}}, "ground_state": {"method": "r²SCAN+rVV10", "program": "our DFT code", "energy_above_hull_meV_per_atom": 50, "magnetic_order": "none"}, "notes_on_the_results": {"notes": ["Charges from +1 to −1 were calculated, in a supercell of 50 atoms whose images lie 11.2 Å apart. There, at one mean-value k-point, away from Γ, VASP relaxed nine defect structures with PBEsol, and then, with r²SCAN+rVV10, the best at each charge that the defect held. A relaxation stops, often at its first step in the second functional, once it is predicted to gain under 4 meV more in the first or 8 meV in the second, and that gain is counted. One that runs out of steps may have up to 50 meV left. The size correction (after Kumagai and Oba) uses a static permittivity of 9 to 70 by axis. Of two sites it is on the one that is lowest at a charge of −1, by 0.20 eV in PBEsol. Its other charges were started only there, and on another site its levels may differ.", "Aligned by the mean electrostatic potential, HSE06's valence-band top lies 0.23 eV below r²SCAN+rVV10's, and its conduction-band bottom 0.16 eV above r²SCAN+rVV10's, whose gap is 1.21 eV with the supercell's settings. These values leave out spin–orbit coupling, which narrows the ground state's gap by 0.04 eV. Unless it is said below, a deep level stays put while those edges move, so its depth changes by that edge's shift.", "The level (+1/−1) takes more than one electron at once (negative U), and there the charge 0 lies 0.10 eV higher by a hydrogen-like estimate.", "At a charge of −1, it has 5 S at 2.44 to 2.59 Å, where Sb had 5 S at 2.44 to 2.81 Å, and lies 0.4 Å off the site. At a charge of +1, it has 5 S at 2.45 to 2.78 Å, where Sb had 5 S at 2.44 to 2.81 Å, and lies 0.6 Å off the site, and 2 S atoms have moved 0.7 to 0.8 Å off their sites, and two S have formed a bond of 2.10 Å.", "With the Fermi level less than 0.13 eV below the conduction-band bottom its energy is below zero, so it would form until it had pushed the Fermi level back.", "The level (+1/−1) lies so near the valence-band top that the charge +1 may not be stable. This Mg has no valence electron left to give once the defect's charge is −1, so at +1 the further holes are on the host's atoms. Only the nearest neighbours are listed, so longer bonds may be left out.", "The remaining notes are on the crystal's structure and ground state.", "The crystal's relaxation moved far from the starting structure.", "Started from a learned potential's guess instead, DFT relaxes the crystal into another form, with space group C2/m and 26.08 Å³ per atom, which is 12 meV per atom lower.", "The crystal lies 50 meV per atom above another structure of this formula, one from the Materials Project in space group Pnma."]}, "run_times": {"this_property": ["Our DFT code, r²SCAN single point, 2 runs (10 atoms): 7 s (36 k-points) and 14 s (144 k-points) on 4 vCPUs (AMD EPYC).", "Our DFT code, r²SCAN single point with band energies (10 atoms, 36 k-points, bands at 98 k-points): 6 s on 16 vCPUs (AMD EPYC).", "Our DFT code, r²SCAN single point with band energies, 2 runs (10 atoms, 36 k-points): 9 s (bands at 15 k-points) and 12 s (bands at 31 k-points) on 4 vCPUs (AMD EPYC).", "Our DFT code, HSE06 single point with band energies (10 atoms, 60 k-points, bands at 3 k-points): 2.5 min on 16 vCPUs (AMD EPYC).", "Our DFT code, r²SCAN single point with band energies (10 atoms, 96 k-points, bands at 4 k-points): 12 s on 4 vCPUs (Intel Xeon).", "Our DFT code, r²SCAN DFPT Γ-point phonons, permittivity and Born charges with their ground state (10 atoms, 96 k-points, further k-points of its own for the field's response): 47 s on 16 vCPUs (AMD EPYC).", "Our DFT code, r²SCAN DFPT Γ-point phonons with their ground state (10 atoms, 405 k-points): 82 s on 16 vCPUs (AMD EPYC).", "pydefect, finite-size charge corrections, 8 runs: 2 to 3 s each on 4 vCPUs (AMD EPYC), summing to 19 s.", "Its runs, timed or not, include those on the perfect crystal, and any on an element, but not those behind its hull of competing phases."]}}